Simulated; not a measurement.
{"formula": "Ti3NbRh4", "space_group": "Pmma", "property": "optical response and colour of a metal", "method": {"name": "r²SCAN", "program": "dft", "known_error": "In our tests on 21 metals, its reflectance near 633 nm missed the measured one by 4 percentage points in the median, but by 19 to 28 in copper, TiN and AuAl₂, and in an earlier test by 38 in VN."}, "notes": ["The spectrum is that of independent particles, without local fields or spin–orbit coupling. The free electrons' damping isn't calculated, but taken as 0.1 eV. The transitions between bands are smeared by 0.1 eV, and their lifetimes, which would smooth peaks and dips, are left out.", "A reflectance is a flat surface's at normal incidence, and the colour is that of its mirror reflection in daylight. They and ε are means over polarisations. The film is free-standing and has that mean ε, and the sunlight is AM1.5G. The sphere is far smaller than the wavelength, and a value for a range is a mean over photon energy. The dip is the lowest clear local minimum from 390 to 750 nm, and its place is only rough.", "The lowest plasmon is taken as the first energy at which ε₁ rises through zero with an ε₂ under 2, or under 5 if that zero is sharp. The strongest peak of energy loss can lie far higher. Over 8 eV ε₁ often grazes zero, so the plasmon can be many eV wide, and another zero could have counted. Its energy hasn't been tested against measurement."], "values": {"unscreened_plasma_energy_of_free_electrons_eV": 3.82, "least_unscreened_plasma_energy_over_polarisations_eV": 3.58, "polarisation_of_plasmon_and_onset": "along b", "lowest_plasmon_eV": 10.02, "interband_onset_eV": null, "reflectance_percent": {"450 nm": 51, "550 nm": 53, "633 nm": 58, "650 nm": 58}, "permittivity_at_633_nm": {"ε1": -2.1, "ε2": 24}, "dip_in_reflectance": {"wavelength_nm": 480, "reflectance_percent": 50}, "interband_ε2": {"0.5 eV": 93, "0.75 eV": 67, "1 eV": 44, "1.25 eV": 28, "1.5 eV": 28, "2 eV": 23, "3 eV": 20, "5 eV": 13}, "plasmonic_quality_−ε1/ε2_at_633_nm": 0.09, "colour_CIELAB": {"L*": 78, "a*": 3, "b*": 3, "C*": 4}, "sunlight_absorbed_by_an_opaque_piece_percent": 39, "daylight_through_a_10_nm_film_percent": 22, "width_of_hyperbolic_range_eV": 0.0, "absorption_of_a_small_sphere_in_water_um2_per_um3": {"400 to 700 nm": 11, "700 to 1350 nm": 4.6}, "mean_interband_ε2_from_800_to_2500_nm": 48}, "structure": {"cell": {"a": 8.884, "b": 5.788, "c": 4.686}, "sites": [["Ti", "2a", 0, 0, 0], ["Ti", "2e", 0.25, 0, 0.4275], ["Ti", "2f", 0.25, 0.5, 0.4341], ["Nb", "2b", 0, 0.5, 0], ["Rh", "4h", 0, 0.248, 0.5], ["Rh", "4k", 0.25, 0.2464, 0.9045]], "relaxed_in": "r²SCAN", "starting_structure": "a calculated one from the Alexandria database"}, "ground_state": {"method": "r²SCAN", "program": "dft", "energy_above_hull_meV_per_atom": 78, "magnetic_order": "none"}, "notes_on_the_results": {"notes": ["The free electrons' plasma energy is 3.82 eV (3.6 along a, 4.3 along b and 3.6 along c). The plasmon is given for light polarised along b, where the crystal conducts best. That polarisation's ε₁ first rises through zero at 1.31 eV, but with an ε₂ of 35 that is too damped to count as a plasmon. The lowest zero that is sharp, or has little loss, is the plasmon at 10.02 eV.", "Up to 8 eV, the mean ε₂ of the transitions between bands has a local peak of 23 at 3.4 eV. For light polarised along b, the ε₂ of the transitions between bands is already over 1 at 0.3 eV, the lowest energy that is looked at, so no onset is given. A clear window, in which it stays under 1 just above the plasmon, is looked for only where the plasmon lies under 5 eV.", "At 633 nm, by axis, ε is −4.2 + 26i along a, −3.7 + 28i along b and 1.6 + 18i along c. Depending on the polarisation, it reflects 61% along a, 61% along b and 51% along c, a contrast of 11 points by the unrounded values.", "The absorption of a small sphere of it in water has no strong, clear peak between 0.5 and 5 eV, but rises to 39 μm² per μm³ by 5 eV. The sphere's plasmon needs ε₁ near −3.5 and a small ε₂.", "From 1.31 eV to 2.47 eV, ε₁ is negative for one polarisation and positive for another, and that is the widest of several such stretches. But to count as hyperbolic it has to be larger in size than ε₂ in both, and no such range is 0.05 eV wide. Within that stretch it comes nearest at 2.05 eV, where ε is −3.7 + 23i along a, −3.6 + 27i along b and 2.8 + 17i along c."]}, "run_times": {"this_property": ["r²SCAN single point with independent-particle optics (16 atoms, 252 k-points, 126-point k-mesh for the optics, 274 bands, k·p interpolation between the k-points): 7.0 min on 4 vCPUs (Intel Xeon)."]}}